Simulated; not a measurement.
{"formula": "BaLa2Ru", "space_group": "Pmmn", "property": "relaxed structure and formation energy", "method": {"name": "r²SCAN", "program": "dft", "known_error": "On alloys and other crystals with few anions or none in our tests, it missed measured formation enthalpies by 0.05 eV per atom and volumes by 1.5% on average. Its competing phases and elements may have used any of our builds. Put on one zero, their energies agreed within 0.13 meV per atom in nine of ten, but about one magnetic run in fifty ended in another state."}, "notes": ["A learned potential took the relaxation's first steps, and DFT finished it. No distortion of lower symmetry was looked for, except any that an order of spins or orbitals brings, so the crystal may be unstable against one.", "In our tests the cohesive energies of 22 transition metals missed by 0.4 eV per atom on average, and a compound carries its elements' errors in proportion.", "The states at the Fermi level are averaged over about 0.1 eV.", "A label such as La1 counts that element's sites, in the structure's order.", "Our list of phases has no other structure of this formula, so none was compared."], "caution": "Some of these results are doubtful; see the notes after them.", "structure": {"origin_choice": 2, "cell": {"a": 4.376, "b": 5.563, "c": 12.727}, "sites": [["Ba", "2a", 0.25, 0.25, 0.1072], ["La", "2a", 0.25, 0.25, 0.4356], ["La", "2a", 0.25, 0.25, 0.7298], ["Ru", "2b", 0.25, 0.75, 0.3844]], "relaxed_in": "r²SCAN", "before_relaxation": {"source": "a calculated one from the Alexandria database", "space_group": "Pmmn", "origin_choice": 2, "cell": {"a": 4.316, "b": 5.624, "c": 12.626}, "sites": [["Ba", "2a", 0.25, 0.25, 0.1031], ["La", "2a", 0.25, 0.25, 0.4328], ["La", "2a", 0.25, 0.25, 0.7338], ["Ru", "2b", 0.25, 0.75, 0.3895]]}}, "values": {"formation_energy_eV_per_atom": null, "energy_above_hull_meV_per_atom": null, "cohesive_energy_eV_per_atom": 4.26, "band_gap_eV": 0.0, "states_at_fermi_level_per_eV_per_atom": 0.6, "unenhanced_sommerfeld_coefficient_mJ_per_K2_per_mol_of_atoms": 1.42, "density_g_per_cm3": 5.53, "volume_Å3_per_atom": 38.73, "magnetic_order": "antiferromagnetic", "kind_of_order_is_decided_in_this_method": true, "net_moment_μB_per_formula_unit": 0.0, "dimensions_of_bonding": 3, "is_polar": false, "nearest_neighbours_Å": {"La–Ru": 2.63, "Ba–La": 4.1}, "neighbours": {"Ba": "6 La (4 at 4.10, 1 at 4.18 and 1 at 4.80 Å), 6 Ba (2 at 4.38 and 4 at 4.47 Å) and 2 Ru at 4.49 Å", "La1": "4 Ru (2 at 2.86 and 2 at 3.17 Å), 9 La (1 at 3.74, 4 at 3.90 and 4 at 4.12 Å) and 1 Ba at 4.18 Å", "La2": "2 Ru at 2.63 Å (113° apart), 5 La (1 at 3.74 and 4 at 4.12 Å) and 5 Ba (4 at 4.10 and 1 at 4.80 Å) [2 more La at 4.38 Å]", "Ru": "6 La (2 at 2.63, 2 at 2.86 and 2 at 3.17 Å) [octahedron, uneven bonds, angles 80 to 113°]"}, "lowest_mixture_of_other_formulas": [{"formula": "La2Ru", "space_group": "Pnma", "share_of_atoms": 0.75, "formation_energy_eV_per_atom": -0.319, "structure_is_from": "OQMD"}, {"formula": "Ba", "share_of_atoms": 0.25}], "energy_above_that_mixture_meV_per_atom": null}, "notes_on_the_results": {"notes": ["The hull is built from a list of measured and predicted phases of these elements, in the same method. Most of those were relaxed by a learned potential and then loosely by DFT, which in a few left the potential's cell as it was. Unlike the crystal, the competing phases and elements weren't searched for opposed orders of spins that no one atom holds, which could lower some of them.", "The formation energy is relative to bcc Ba, double hcp La and hcp Ru. The magnetic state that is counted for Ba and La may not be the lowest in this method, and a lower one would raise the formation energy.", "Each spin is spread over several atoms or lies between them. The spin density's absolute value adds up to 1.01 μB per formula unit, and the moments within atomic spheres, without their signs, to 0.06. The state that counts as parallel spins has a net moment of 0.29 μB per formula unit, though part of that state's own spin density is opposed, so that its absolute value adds up to 0.75. DFT often gives a metal weak moments that the real one lacks, so this one's may not be real.", "In its magnetic order, a distortion shifts atoms by up to 0.02 Å, which is averaged out in the structure that is given."]}, "run_times": {"relaxation_and_ground_state": ["The learned potential PET-MAD, first guess at the structure, which DFT may not use (8 atoms): 14 s on 4 vCPUs (AMD EPYC).", "r²SCAN single point, 8 runs (8 atoms): from 12 s (120 k-points, light settings) to 2.3 min (120 k-points, spin-polarised, light settings) on 4 vCPUs (AMD EPYC), summing to 6.1 min.", "r²SCAN single point, 4 runs (16 atoms, spin-polarised, light settings): from 33 s (60 k-points) to 64 s (75 k-points) on 16 vCPUs (AMD EPYC), summing to 3.0 min.", "r²SCAN relaxation, 3 runs (8 atoms): from 13 s (140 k-points, 7 steps) to 6.2 min (288 k-points, spin-polarised, 9 steps) on 16 vCPUs (AMD EPYC), summing to 6.7 min.", "r²SCAN single point, 19 runs (spin-polarised, light settings): from 52 s (8 atoms, 60 k-points) to 14 min (16 atoms, 36 k-points) on 4 vCPUs (Intel Xeon), summing to 1.8 h.", "r²SCAN single point, 6 runs (16 atoms, spin-polarised): from 4.2 min to 17 min (both of those: 144 k-points) on 16 vCPUs (Intel Xeon), summing to 52 min.", "r²SCAN relaxation (16 atoms, 144 k-points, spin-polarised, 5 steps): 8.8 min on 16 vCPUs (Intel Xeon).", "r²SCAN single point with band energies, 2 runs (16 atoms, 144 k-points, bands at 124 k-points, spin-polarised): 6.2 to 10 min each on 16 vCPUs (Intel Xeon).", "Together these used 31 vCPU-hours."]}}